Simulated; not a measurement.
{"formula": "La6MgZn", "space_group": "I4/mmm", "property": "Bader charges", "method": {"name": "r²SCAN, with Bader's analysis of the density", "program": "our DFT code", "known_error": "In our tests on over 100 crystals, our DFT code's and VASP's mean charges of an element differed by 0.01 e in the median, and by about 0.3 e at most, in perchlorates, where our DFT code's match a calculation with all the electrons."}, "notes": ["Sites are numbered by element in the order of the structure's list, and are given only where an element's atoms differ by 0.05 e or more.", "A Bader charge is not an oxidation state: in a salt it's usually smaller, and in an alloy it also counts how the atoms share the space.", "Our own script averages the atoms' charges, and gives any maximum of the density on a bond between two like atoms of a non-metal or metalloid to those atoms.", "Electrons between the atoms, as in an electride, count as an atom's unless the density has a maximum there.", "The remaining notes are on the crystal's structure and ground state.", "r²SCAN can give a metal moments that are too large, or that the real one lacks, and can choose the wrong order."], "values": {"mean_charges_e": {"La": 0.31, "Mg": -0.51, "Zn": -1.37}, "charges_of_unlike_sites_e": {"La1": 0.06, "La2": 0.44}, "mean_basin_volumes_Å3": {"La": 35.3, "Mg": 26.6, "Zn": 31.9}}, "structure": {"cell": {"a": 5.504, "c": 17.832}, "sites": [["La", "4e", 0, 0, 0.2491], ["La", "8g", 0, 0.5, 0.1053], ["Mg", "2a", 0, 0, 0], ["Zn", "2b", 0, 0, 0.5]], "relaxed_in": "r²SCAN", "starting_structure": "a calculated one from the Alexandria database"}, "ground_state": {"method": "r²SCAN", "program": "our DFT code", "energy_above_hull_meV_per_atom": 20, "magnetic_order": "antiferromagnetic"}, "run_times": {"this_property": ["Our DFT code, r²SCAN single point with Bader charges (16 atoms, 243 k-points, spin-polarised): 84 s on 16 vCPUs (AMD EPYC)."]}}